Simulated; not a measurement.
{"formula": "SrCaAu4Sn2", "space_group": "R-3m", "property": "Mössbauer parameters", "of": {"nucleus": "119Sn"}, "method": {"name": "r²SCAN", "program": "dft", "known_error": "In our tests its isomer shifts missed 27 measured ones by 0.12 mm/s on average, and its splittings were typically a quarter off, and too large for tin(II)."}, "notes": ["The parameters are for atoms at rest. Velocities are for the γ ray of 23.87 keV. The splitting has the sign of eQVzz, for the excited level's tabulated quadrupole moment Q of −132 mb (Stone, IAEA, INDC(NDS)-0833, 2021).", "The isomer shift is against CaSnO₃ or SnO₂, from the density at the nucleus by a straight line that is fitted to the measured shifts of 27 sites. How well it ranks similar crystals hasn't been tested.", "Spin–orbit coupling is left out, which can move the gradients at and beside Au and Sn. In our tests it moved some heavy elements' by next to nothing, and Bi's in Bi₂Se₃ by over half."], "values": {"sites": {"Sn": {"isomer_shift_mm_per_s": 2.27, "quadrupole_splitting_mm_per_s": -0.18, "Vzz_1e21_V_per_m2": 2.2, "asymmetry": 0, "Vzz_axis": "along c (towards a neighbouring Au)"}}}, "structure": {"cell": {"a": 4.904, "c": 26.599}, "sites": [["Sr", "3a", 0, 0, 0], ["Ca", "3b", 0, 0, 0.5], ["Au", "6c", 0, 0, 0.1285], ["Au", "6c", 0, 0, 0.3909], ["Sn", "6c", 0, 0, 0.2447]], "relaxed_in": "r²SCAN", "starting_structure": "a calculated one from the Alexandria database"}, "ground_state": {"method": "r²SCAN", "program": "dft", "energy_above_hull_meV_per_atom": 84, "magnetic_order": "none"}, "notes_on_the_results": {"notes": ["At Sn, a coarser mesh of k-points changes the quadrupole splitting by 0.02 mm/s.", "By Löwdin's projections, Sn's valence shell holds 1.57 s and 2.92 p electrons, of which the p orbital along the axis of Vzz holds 0.97 electrons, and the two across it 0.97 each on average. These counts move charge from anions to cations, so they compare only between sites with like neighbours, and to about 0.03 electron. In our tests an imbalance of under 0.2 electron followed the gradient poorly. In a few test crystals an s electron was worth about +3.6 mm/s of shift, and a p electron −0.4."]}, "run_times": {"this_property": ["r²SCAN single point with electric field gradients, 2 runs (8 atoms): 13 s (1,323 k-points) and 17 s (2,704 k-points) on 16 vCPUs (AMD EPYC).", "r²SCAN single point (8 atoms, 500 k-points): 21 s on 4 vCPUs (AMD EPYC).", "Together these used 9.4 vCPU-minutes."]}}